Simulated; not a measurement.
{"formula": "Ti6C2O3N", "space_group": "C2/m", "property": "relaxed structure and formation energy", "method": {"name": "r²SCAN", "program": "dft", "known_error": "On compounds other than oxides and halides in our tests, it missed measured formation enthalpies by 0.06 eV per atom and volumes by 1.6% on average. Its competing phases and elements may have used any of our builds. Put on one zero, their energies agreed within 0.13 meV per atom in nine of ten, but about one magnetic run in fifty ended in another state."}, "notes": ["A learned potential took the relaxation's first steps, and DFT finished it. No distortion of lower symmetry was looked for, except any that an order of spins or orbitals brings, so the crystal may be unstable against one.", "The hull is built from a list of measured and predicted phases of these elements, in the same method. Most of those were relaxed by a learned potential and then loosely by DFT, which in a few left the potential's cell as it was.", "In our tests the cohesive energies of 22 transition metals missed by 0.4 eV per atom on average, and a compound carries its elements' errors in proportion.", "The states at the Fermi level are averaged over about 0.1 eV.", "A label such as Ti1 counts that element's sites, in the structure's order.", "The formation energy is relative to ω-Ti (lower in r²SCAN than its usual form), graphite, O₂ molecules and N₂ molecules.", "Our list of phases has no other structure of this formula, so none was compared."], "structure": {"cell": {"a": 5.228, "b": 9.054, "c": 5.304, "beta": 109.17}, "sites": [["Ti", "4i", 0.2385, 0, 0.2251], ["Ti", "8j", 0.2438, 0.3315, 0.2261], ["C", "4g", 0, 0.1667, 0], ["O", "2c", 0, 0, 0.5], ["O", "4h", 0, 0.3333, 0.5], ["N", "2b", 0, 0.5, 0]], "relaxed_in": "r²SCAN", "before_relaxation": {"source": "a calculated one from the Alexandria database", "space_group": "C2/m", "cell": {"a": 5.254, "b": 9.099, "c": 5.34, "beta": 109.19}, "sites": [["Ti", "4i", 0.2397, 0, 0.2251], ["Ti", "8j", 0.2434, 0.3321, 0.2259], ["C", "4g", 0, 0.1666, 0], ["O", "2c", 0, 0, 0.5], ["O", "4h", 0, 0.3329, 0.5], ["N", "2b", 0, 0.5, 0]]}}, "values": {"formation_energy_eV_per_atom": -2.093, "energy_above_hull_meV_per_atom": 6, "cohesive_energy_eV_per_atom": 6.81, "band_gap_eV": 0.0, "states_at_fermi_level_per_eV_per_atom": 0.43, "unenhanced_sommerfeld_coefficient_mJ_per_K2_per_mol_of_atoms": 1.02, "density_g_per_cm3": 5.23, "volume_Å3_per_atom": 9.88, "magnetic_order": "none", "dimensions_of_bonding": 3, "is_polar": false, "nearest_neighbours_Å": {"Ti–C": 2.07, "Ti–N": 2.09, "Ti–O": 2.2}, "neighbours": {"Ti1": "2 C at 2.07 Å, 1 N at 2.09 Å and 3 O (1 at 2.21 and 2 at 2.23 Å) [TiC₂NO₃ octahedron, angles 85 to 94°]", "Ti2": "2 C at 2.07 Å, 1 N at 2.09 Å and 3 O (1 at 2.20, 1 at 2.22 and 1 at 2.23 Å) [TiC₂NO₃ octahedron, angles 85 to 94°]", "C": "6 Ti at 2.07 Å", "O1": "6 Ti (2 at 2.21 and 4 at 2.23 Å)", "O2": "6 Ti (2 at 2.20, 2 at 2.22 and 2 at 2.23 Å)", "N": "6 Ti at 2.09 Å"}, "shortest_distances_of_other_pairs_Å": {"Ti–Ti": 2.83}, "lowest_mixture_of_other_formulas": [{"formula": "Ti2CO", "space_group": "R-3m", "share_of_atoms": 0.444, "formation_energy_eV_per_atom": -1.957, "structure_is_from": "our own calculations"}, {"formula": "Ti6C2ON3", "space_group": "C2/m", "share_of_atoms": 0.333, "formation_energy_eV_per_atom": -1.819, "structure_is_from": "Alexandria"}, {"formula": "TiO", "space_group": "P-62m", "share_of_atoms": 0.222, "formation_energy_eV_per_atom": -2.804, "structure_is_from": "the Materials Project"}], "energy_above_that_mixture_meV_per_atom": 6}, "notes_on_the_results": {"notes": ["Through its 2 C, 3 O and 1 N, each Ti shares edges with 12 Ti, and corners with 6 Ti (Ti–C/N/O–Ti 179 to 180°).", "No lower state came from starting with parallel spins."]}, "run_times": {"relaxation_and_ground_state": ["The learned potential PET-MAD, first guess at the structure, which DFT may not use (12 atoms): 13 s on 4 vCPUs (AMD EPYC).", "r²SCAN single point, 2 runs (12 atoms): 14 s (256 k-points, light settings) and 15 s (84 k-points, spin-polarised) on 4 vCPUs (AMD EPYC).", "r²SCAN single point, 3 runs (12 atoms): from 8 s (256 k-points, spin-polarised, light settings) to 9 s (768 k-points) on 16 vCPUs (AMD EPYC), summing to 25 s.", "r²SCAN relaxation (12 atoms, 288 k-points, 6 steps): 11 s on 16 vCPUs (AMD EPYC).", "r²SCAN single point with band energies (12 atoms, 448 k-points, bands at 583 k-points): 14 s on 16 vCPUs (AMD EPYC).", "Together these used 16 vCPU-minutes."]}}